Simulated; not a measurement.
{"formula": "KCrF3", "space_group": "C2/m", "property": "phonon spectrum", "method": {"name": "harmonic phonons by finite displacements in r²SCAN+U", "program": "The DFT code for the forces and phonopy 4.13 for the interpolation, with our own scripts for the force constants and sums", "known_error": "In our tests of r²SCAN on magnetic insulators, mostly with a U, the highest optical frequency at Γ, without any longitudinal shift, was typically 1% from the measured one and at worst 35% (17 crystals), and the entropy, which lacks the spins' part, up to 22% too low (4)."}, "notes": ["The force constants are from frozen waves at 6 distinct wavevectors, on a superlattice that is at least 11 Å across.", "The LO–TO splitting is from Born charges and ε∞ found by perturbation theory with PBEsol+U, on the crystal as relaxed in PBEsol+U, with a U of 2.8 eV on Cr, so the longitudinal modes and the highest frequency are less sure than the rest.", "The optical frequencies at Γ are without the shift of the longitudinal modes.", "The sums over the modes are given whether or not the crystal survives to each temperature, and leave out anharmonicity, thermal expansion and the spins' part.", "An instability between the calculated wavevectors could be missed, as could a weak one to a uniform strain.", "The Debye temperature is that of a Debye spectrum with the same mean frequency, and can lie far from the usual one, which rests on the sound waves.", "The dispersion's lines are in the reciprocal axes of the conventional cell, and run from Γ up to the wave that doubles the primitive cell. A point with * is interpolated, which is least sure for the lowest branches, and can make a real mode imaginary. At ζ = 0 the longitudinal modes have their shift for that direction.", "Wavevectors q are in the reciprocal axes of the conventional cell. After ≡ comes the shortest equivalent one.", "The remaining notes are on the crystal's structure and ground state.", "In our tests on five chlorides and bromides, the gap in r²SCAN with a U was up to 1.5 eV too narrow. We have tested no fluoride, whose gap may be several eV too narrow.", "r²SCAN+U can choose the wrong magnetic order, or give one to a crystal that really has none."], "caution": "The crystal's structure or ground state is in some doubt; see the notes after the results.", "structure": {"cell": {"a": 7.893, "b": 8.657, "c": 5.813, "beta": 132.88}, "sites": [["K", "4g", 0, 0.2477, 0], ["Cr", "2c", 0, 0, 0.5], ["Cr", "2d", 0, 0.5, 0.5], ["F", "4h", 0, 0.2278, 0.5], ["F", "4i", 0.2071, 0, 0.4138], ["F", "4i", 0.3127, 0, 0.0447]], "relaxed_in": "r²SCAN+U (U = 1 eV on Cr)", "starting_structure": "a measured one from the Crystallography Open Database"}, "values": {"has_imaginary_modes": false, "highest_frequency_cm-1": 587, "optical_frequencies_at_gamma_cm-1": [45, 54, 105, 109, 114, 116, 122, 128, 136, 140, 157, 161, 177, 210, 210, 219, 219, 229, 230, 230, 341, 347, 381, 467, 473, 503, 509], "highest_longitudinal_frequency_at_gamma_cm-1": 587, "frequencies_at_zone_boundary_cm-1": {"q = (0, 0, 1/2)": [32, 72, 73, 89, 103, 106, 108, 110, 113, 121, 122, 145, 145, 146, 150, 171, 192, 201, 215, 222, 235, 235, 270, 357, 357, 435, 469, 484, 497, 508], "q = (1/2, 1/2, 1/2)": [34, 69, 75, 87, 94, 97, 111, 117, 121, 124, 132, 135, 151, 153, 164, 169, 199, 206, 219, 222, 231, 251, 271, 287, 392, 398, 459, 464, 539, 541], "q = (1, 0, 1/2)": [39, 72, 82, 93, 95, 96, 98, 108, 111, 114, 124, 150, 157, 159, 185, 185, 198, 198, 199, 211, 212, 247, 253, 372, 379, 448, 470, 478, 494, 507], "q = (1, 0, 0) ≡ (0, 1, 0)": [65, 70, 73, 80, 84, 87, 106, 112, 114, 119, 135, 138, 144, 145, 162, 166, 191, 193, 214, 230, 240, 243, 275, 349, 361, 431, 474, 476, 497, 508], "q = (1/2, 1/2, 0)": [68, 69, 79, 91, 97, 101, 111, 114, 122, 125, 127, 136, 149, 153, 161, 165, 200, 203, 217, 220, 244, 257, 270, 284, 392, 398, 460, 460, 536, 537]}, "dispersion_cm-1": {"(ζ, 0, 0)": {"ζ = 0": [0, 0, 0, 45, 54, 105, 113, 114, 122, 128, 136, 138, 142, 157, 161, 177, 210, 216, 219, 229, 230, 230, 254, 343, 347, 381, 467, 483, 503, 563], "ζ = 1/2*": [57, 73, 77, 79, 98, 103, 109, 113, 116, 128, 132, 144, 148, 156, 159, 165, 200, 204, 215, 217, 253, 254, 267, 285, 390, 402, 460, 473, 519, 540], "ζ = 1": [65, 70, 73, 80, 84, 87, 106, 112, 114, 119, 135, 138, 144, 145, 162, 166, 191, 193, 214, 230, 240, 243, 275, 349, 361, 431, 474, 476, 497, 508]}, "(0, ζ, 0)": {"ζ = 0": [0, 0, 0, 45, 54, 105, 109, 114, 116, 122, 128, 140, 156, 159, 161, 177, 210, 219, 219, 224, 229, 230, 263, 341, 347, 381, 473, 503, 509, 532], "ζ = 1/2*": [39, 43, 70, 78, 80, 104, 106, 107, 107, 113, 115, 139, 155, 159, 165, 167, 203, 205, 217, 226, 233, 237, 265, 345, 358, 396, 474, 490, 508, 522], "ζ = 1": [65, 70, 73, 80, 84, 87, 106, 112, 114, 119, 135, 138, 144, 145, 162, 166, 191, 193, 214, 230, 240, 243, 275, 349, 361, 431, 474, 476, 497, 508]}, "(0, 0, ζ)": {"ζ = 0": [0, 0, 0, 45, 54, 105, 109, 114, 122, 128, 136, 139, 145, 157, 161, 177, 210, 218, 219, 227, 230, 230, 254, 344, 347, 381, 467, 503, 508, 537], "ζ = 1/4*": [29, 43, 55, 84, 84, 103, 105, 105, 117, 121, 130, 141, 151, 157, 161, 162, 204, 213, 222, 223, 227, 230, 258, 351, 355, 400, 468, 491, 508, 528], "ζ = 1/2": [32, 72, 73, 89, 103, 106, 108, 110, 113, 121, 122, 145, 145, 146, 150, 171, 192, 201, 215, 222, 235, 235, 270, 357, 357, 435, 469, 484, 497, 508]}}, "density_of_states": {"bin_width_cm-1": 40, "percent_of_modes": [1, 10, 19, 17, 8, 15, 6, 2, 2, 4, 2, 5, 5, 3, 0]}, "mean_frequency_cm-1": 217, "mean_frequency_by_element_cm-1": {"K": 115, "Cr": 249, "F": 240}, "debye_temperature_of_the_mean_frequency_K": 416, "widest_gap_cm-1": 0, "zero_point_energy_meV_per_atom": 40.3, "vibrational_free_energy_meV_per_atom": {"50 K": 40, "100 K": 36, "200 K": 19, "298 K": -7, "600 K": -131, "1000 K": -352}, "vibrational_entropy_J_per_K_mol_atoms": {"50 K": 3.2, "100 K": 10.2, "200 K": 21.9, "298 K": 30.4, "600 K": 46.7, "1000 K": 59.2}, "isochoric_heat_capacity_J_per_K_mol_atoms": {"50 K": 6.5, "100 K": 13.7, "200 K": 19.9, "298 K": 22.2, "600 K": 24.2, "1000 K": 24.7}, "isochoric_specific_heat_at_298_K_J_per_g_K": 0.751, "mean_on_site_force_constant_N_per_m": {"K": 34, "Cr": 251, "F": 88}, "rms_displacement_along_one_axis_at_298_K_Å": {"K": 0.144, "Cr": 0.095, "F": 0.155}, "rms_displacement_along_one_axis_at_0_K_Å": {"K": 0.065, "Cr": 0.044, "F": 0.075}, "rms_displacement_by_axis_at_298_K_Å": {"K": {"a": 0.146, "b": 0.143, "c": 0.144}, "Cr": {"a": 0.091, "b": 0.096, "c": 0.095}, "F": {"a": 0.151, "b": 0.158, "c": 0.151}}}, "ground_state": {"method": "r²SCAN+U", "program": "dft", "energy_above_hull_meV_per_atom": 43, "magnetic_order": "antiferromagnetic"}, "notes_on_the_results": {"notes": ["The zone's boundary is listed only where a wave doubles the cell. The softest mode there has 89% of its kinetic energy on F and 11% on K. F moves furthest.", "The spectrum has no gap wider than 6 cm⁻¹.", "The forces are those of its calculated antiferromagnetic order at 0 K.", "The remaining notes are on the crystal's structure and ground state.", "The lowest calculated mixture of competing phases rests on the fitted energy of Cr, with which that metal's compounds are usually off by 0.1 eV for each of its atoms, and seldom by over 0.3. Alloys and other metal-rich compounds of Cr are left out in r²SCAN+U, and one of them might lower the mixture."]}, "run_times": {"this_property": ["r²SCAN+U single point, 90 runs (spin-polarised): from 14 s (20 atoms, 96 k-points) to 1.8 min (40 atoms, 48 k-points) on 16 vCPUs (AMD EPYC), summing to 75 min.", "PBEsol+U single point, 4 runs (20 atoms, spin-polarised): from 10 s (24 k-points, light settings) to 18 s (32 k-points) on 4 vCPUs (AMD EPYC), summing to 53 s.", "PBEsol+U single point (20 atoms, 144 k-points, spin-polarised): 13 s on 16 vCPUs (AMD EPYC).", "PBEsol+U search for the lowest filling of the orbitals, 2 runs (20 atoms, 8 k-points, spin-polarised, light settings): 9 to 11 s each on 4 vCPUs (AMD EPYC).", "PBEsol+U relaxation (20 atoms, 32 k-points, spin-polarised, 5 steps): 11 s on 16 vCPUs (AMD EPYC).", "PBEsol+U single point with band energies, 3 runs (20 atoms, 144 k-points, spin-polarised): from 11 s (bands at 25 k-points) to 22 s (bands at 77 k-points) on 16 vCPUs (AMD EPYC), summing to 47 s.", "PBEsol+U DFPT permittivity and Born charges with their ground state (20 atoms, 60 k-points, further k-points of its own for the field's response, spin-polarised): 35 s on 16 vCPUs (AMD EPYC).", "phonopy, phonon spectrum and thermal properties from given force constants (10 atoms): 5 s on 4 vCPUs (AMD EPYC).", "phonopy, phonon density of states from given force constants (10 atoms): 2 s on 4 vCPUs (AMD EPYC).", "phonopy, phonon dispersion from given force constants (10 atoms): 2 s on 4 vCPUs (AMD EPYC).", "Together these used 21 vCPU-hours."]}}